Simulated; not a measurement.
{"formula": "Ag2ZnSiTe4", "space_group": "I-4", "property": "point defect", "of": {"defect": "Zn on Si's site"}, "method": {"name": "HSE06 supercell at one k-point, with the atoms held where r²SCAN+rVV10 left them after a search in PBEsol, and corrected for its size", "program": "VASP 6.6.1, with our DFT code for the band gap and the permittivities, and pydefect 0.10.1 for the correction", "known_error": "This sort of defect wasn't checked systematically, but donors' levels deeper than 0.1 eV were 0.3 eV from measured ones on average, and anion vacancies' 0.5 eV."}, "notes": ["Charges from +2 to −2 were calculated, in a supercell of 48 atoms whose images lie 11.6 Å apart. There, at one mean-value k-point, away from Γ, VASP relaxed twelve defect structures with PBEsol, and then, with r²SCAN+rVV10, the best at each charge that the defect held. A relaxation stops, often at its first step in the second functional, once it is predicted to gain under 4 meV more in the first or 8 meV in the second, and that gain is counted. One that runs out of steps may have up to 50 meV left. The size correction (after Kumagai and Oba) uses a static permittivity of 11.1 to 11.2 by axis.", "Only the nearest neighbours are listed, so longer bonds may be left out.", "The remaining notes are on the crystal's structure and ground state.", "r²SCAN+rVV10 puts Cu's and Ag's filled d levels too high, so such a compound's gap is typically 0.6 to 1.1 eV too narrow, and can close.", "With spin–orbit coupling a gap in r²SCAN+rVV10 is usually too narrow, so it needn't be nearer the real one than the gap without."], "caution": "Some of these results are doubtful; see the notes after them.", "structure": {"cell": {"a": 6.303, "c": 11.82}, "sites": [["Ag", "2a", 0, 0, 0], ["Ag", "2c", 0, 0.5, 0.25], ["Zn", "2b", 0, 0, 0.5], ["Si", "2d", 0, 0.5, 0.75], ["Te", "8g", 0.2242, 0.2593, 0.627]], "relaxed_in": "r²SCAN+rVV10", "starting_structure": "a calculated one, made by putting other elements into a structure from the Materials Project or the Crystallography Open Database and relaxing it with the learned potential PET-OMat"}, "values": {"host_band_gap_eV": 1.56, "stable_charges": [0, -1, -2], "transition_levels": [{"charges": "0/-1", "above_valence_band_eV": null, "below_conduction_band_eV": null}, {"charges": "-1/-2", "above_valence_band_eV": null, "below_conduction_band_eV": null}]}, "ground_state": {"method": "r²SCAN+rVV10", "program": "our DFT code", "energy_above_hull_meV_per_atom": 0, "magnetic_order": "none"}, "notes_on_the_results": {"notes": ["VASP then ran HSE06 on four of the defect's structures and on the perfect cell, with the atoms held. Those are the states that were stable in r²SCAN or might become so, and the hybrid hasn't tested any other charge. The valence-band top is the perfect cell's highest level, moved by r²SCAN's step from its k-point to the true top, and the gap of 1.6 eV is HSE06's by our DFT code. These values leave out spin–orbit coupling, which narrows the ground state's gap by 0.18 eV.", "A carrier is widely spread in the hybrid. In so small a cell its exchange with itself and the size correction then make its level too deep, so that isn't settled. In our tests such acceptors came out 0.15 to 0.35 eV deeper than measured.", "As the Fermi level rises through the gap, the defect's charge goes from 0 to −1, then −2. (0/−1) isn't settled, and came out 0.18 eV above the valence-band top and 1.38 eV below the conduction-band bottom. (−1/−2) isn't settled, and came out 0.56 eV above the valence-band top and 1.00 eV below the conduction-band bottom. No positive state was found to be stable in the gap (though the crossing (+1/0) lies only 0.09 eV inside the valence band).", "Counting from the valence-band top, the study from r²SCAN+rVV10's energies, in the same gap, has (0/−1) at 0.08 eV; (−1/−2) at 0.42 eV.", "At a charge of −2, it has 4 Te at 2.59 Å, where Si had 4 Te at 2.53 Å. At a charge of −1, with one unpaired electron and 43% of the atoms' spin on four Te, it has 4 Te at 2.58 to 2.62 Å, where Si had 4 Te at 2.53 Å. At a charge of 0, it has 4 Te at 2.57 to 2.64 Å, where Si had 4 Te at 2.53 Å.", "At a charge of 0 a carrier has a wide orbital, which in so small a cell gains up to 0.09 eV too much by exchange with itself, so it may be bound that much less."]}, "run_times": {"this_property": ["Our DFT code, r²SCAN single point, 2 runs (8 atoms): 7 s (36 k-points) and 16 s (200 k-points) on 4 vCPUs (Intel Xeon).", "Our DFT code, r²SCAN single point with band energies, 3 runs (8 atoms): from 10 s (75 k-points, bands at 4 k-points) to 23 s (36 k-points, bands at 62 k-points) on 4 vCPUs (Intel Xeon), summing to 44 s.", "Our DFT code, HSE06 single point with band energies (8 atoms, 75 k-points, bands at 4 k-points): 75 s on 16 vCPUs (Intel Xeon).", "Our DFT code, r²SCAN DFPT Γ-point phonons, permittivity and Born charges with their ground state (8 atoms, 5×5×5 k-mesh, 6×6×6 k-mesh for the field's response in a reduced basis): 12 min on 16 vCPUs (Intel Xeon).", "pydefect, finite-size charge corrections, 15 runs: 1 to 2 s each on 4 vCPUs (Intel Xeon), summing to 29 s.", "Its runs, timed or not, include those on the perfect crystal, and the semilocal search for the defect's structures."]}}